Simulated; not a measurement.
{"series": "SiBr2* → SiBr* + Br* on C54-TiSi₂(111)", "what_changes": "the layer that covers the face", "about": "These values are gathered from the members' own records, and the series may have further members that aren't given here. A pair of members is compared in the methods that have both. The methods disagree on it if two put it in opposite orders, each by more than any stated margin, and it's otherwise too close to tell if one is within that margin. Signs are counted likewise. A percentage is null where the mean size is within the margin. Agreement between methods doesn't show that they're right.", "quantities": [{"quantity": "the top above the free molecule, in eV", "methods_and_checks": ["Plane-wave PAW DFT. rev-vdW-DF2 made the structures and vibrations, from starts that learned potentials proposed, and r²SCAN+rVV10, optB88-vdW and RPBE are single points on those structures. optB88-vdW is close kin to rev-vdW-DF2, so their agreement shows little. RPBE has no dispersion, so it binds large fragments too weakly, to the slab and to each other. A star marks what is adsorbed. Energies are electronic, with no zero-point energy unless they say so. PET-MAD ran with D3 dispersion. A covered cell keeps its whole layer, and no barrier to getting through that is counted. Against 15 barriers of small molecules on Ru, Rh, Ir and NiAl, derived from measurements (three are those of functionals that match molecular beams, one of them RPBE), the mean absolute error was 0.41 eV (46% of the mean size) in rev-vdW-DF2, 0.50 (55%) in r²SCAN+rVV10, 0.35 (39%) in optB88-vdW and 0.16 (18%) in RPBE. On average rev-vdW-DF2 put the 7 from the gas 0.56 eV (77%) too low, the 5 splittings on the surface 0.29 eV (31%) too low and the 3 recombinations 0.28 eV (22%) too high. In rev-vdW-DF2, 29 differences between them of over 0.2 eV (0.87 on average) were 58% off, and 86% had the right sign. So rev-vdW-DF2 missed our pass mark (0.2 eV and 25%, with differences under 50% off and 85% right in sign). RPBE met it. Trends between faces are barely tested. No measured case had a halogen, a precursor or a large ligand, or was on Mo or a silicide. That check is of clean faces. Among spectators only two values were checked, water's binding among O on Ru and CO's barrier to burning among O on Rh (with 0.44 of a layer, against the measured 0.5), and the mean absolute error was 0.18 eV (20% of the mean size) in rev-vdW-DF2, 0.33 (37%) in r²SCAN+rVV10, 0.18 (21%) in optB88-vdW and 0.27 (30%) in RPBE. These are too few for a pass."], "members": [{"member": "none", "rev-vdW-DF2": -1.54, "r²SCAN+rVV10": -1.74, "optB88-vdW": -1.49, "RPBE": -0.84}, {"member": "Si*, 24 in the cell, or 17.6 a nm²", "note": "Its own record lists doubts. ", "rev-vdW-DF2": -2.45, "r²SCAN+rVV10": -2.73, "optB88-vdW": -2.48, "RPBE": -1.76}], "agreement": {"margin": 0.05, "all methods but RPBE": {"on_each_member's_sign": {"agree": 2, "disagree": 0}, "on_each_pair's_order": {"agree": 1, "disagree": 0}}, "all methods": {"on_each_member's_sign": {"agree": 2, "disagree": 0}, "on_each_pair's_order": {"agree": 1, "disagree": 0}}, "r²SCAN+rVV10 against rev-vdW-DF2": {"on_each_member's_sign": {"agree": 2, "disagree": 0}, "on_each_pair's_order": {"agree": 1, "disagree": 0}, "mean_difference": -0.24, "mean_absolute_difference_as_percent_of_the_mean_size": 12.0, "mean_absolute_difference_in_changes_between_members_as_percent_of_their_mean_size": 8.8}, "optB88-vdW against rev-vdW-DF2": {"on_each_member's_sign": {"agree": 2, "disagree": 0}, "on_each_pair's_order": {"agree": 1, "disagree": 0}, "mean_difference": 0.01, "mean_absolute_difference_as_percent_of_the_mean_size": 2.0, "mean_absolute_difference_in_changes_between_members_as_percent_of_their_mean_size": 8.8}, "RPBE against rev-vdW-DF2": {"on_each_member's_sign": {"agree": 2, "disagree": 0}, "on_each_pair's_order": {"agree": 1, "disagree": 0}, "mean_difference": 0.695, "mean_absolute_difference_as_percent_of_the_mean_size": 34.8, "mean_absolute_difference_in_changes_between_members_as_percent_of_their_mean_size": 1.1}}}]}